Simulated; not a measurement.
{"formula": "AlPSe4", "space_group": "P222", "property": "spin–orbit splittings at the band edges", "method": {"name": "r²SCAN with spin–orbit coupling", "program": "dft", "known_error": "In our tests on 11 semiconductors with no atom heavier than tellurium, r²SCAN's split-off energies were typically 5% under the measured ones (in Carrier and Wei, arXiv:cond-mat/0403409), while its gaps are usually too narrow, and its spin splittings have had only one test against measurement (Sakano et al., arXiv:1205.3005)."}, "notes": ["The bands, and so the gap, were made self-consistent with spin–orbit coupling, with no atom moved.", "Coordinates of k are in the reciprocal axes of the conventional cell.", "The remaining notes are on the crystal's structure and ground state.", "The gap in r²SCAN+rVV10 is typically 20 to 30% too narrow, by our tests."], "caution": "The crystal's structure or ground state is in some doubt; see the notes after the results.", "values": {"r²SCAN_gap_without_the_coupling_eV": 1.86, "r²SCAN_gap_with_the_coupling_eV": 1.87, "valence_top_at": "zone-boundary point k = (0.5, 0, 0)", "conduction_bottom_at": "near k = (0.5, 0.33, 0)", "valence_spin_splitting_meV": 0, "valence_spin_splitting_coefficient_α_eV_Å": "under 0.05", "conduction_spin_splitting_meV": 8}, "structure": {"cell": {"a": 5.997, "b": 5.991, "c": 9.444}, "sites": [["Al", "1a", 0, 0, 0], ["Al", "1f", 0.5, 0, 0.5], ["P", "1b", 0.5, 0, 0], ["P", "1h", 0.5, 0.5, 0.5], ["Se", "4u", 0.2697, 0.2148, 0.8743], ["Se", "4u", 0.2806, 0.2711, 0.3775]], "relaxed_in": "r²SCAN+rVV10", "starting_structure": "a calculated one from the Alexandria database"}, "ground_state": {"method": "r²SCAN+rVV10", "program": "dft", "energy_above_hull_meV_per_atom": 31, "magnetic_order": "none"}, "notes_on_the_results": {"notes": ["Without the coupling, neither edge is a threefold level that lies clear of the other bands, so no split-off energy is given.", "Spins at the valence edge: the band's two branches lie within 1 meV of each other. Near the zone-boundary point k = (0.5, 0, 0) they have no splitting that is linear in k, or one with a coefficient under 0.05 eV Å. The fit gives about 0.036, which is too small to be resolved here.", "Spins at the conduction edge: the band's two branches lie 7.8 meV apart. The edge lies 0.175 Å⁻¹ from the zone-boundary point k = (0.5, 0.5, 0), where time reversal makes them meet, and 37 meV lower than the band there. That is more than the splitting, so the edge has been moved by something else, and no linear coefficient describes it. Close to that point the band's branches part by 2αk, with α of 0.06 eV Å along [0 1 0], under 0.05 along [1 0 0], and next to nothing at right angles to both, which doesn't count as the edge's.", "The remaining notes are on the crystal's structure and ground state.", "The crystal lies 31 meV per atom above another structure of this formula, one built by analogy with a form of AlPS₄, in space group P-42c."]}, "run_times": {"this_property": ["r²SCAN single point, 2 runs (12 atoms): 20 s (36 k-points) and 37 s (120 k-points) on 4 vCPUs (Intel Xeon).", "r²SCAN single point with band energies (12 atoms, 36 k-points, bands at 66 k-points): 7 s on 16 vCPUs (AMD EPYC).", "r²SCAN single point with band energies, 3 runs (12 atoms, 36 k-points): from 28 s (bands at 10 k-points) to 34 s (bands at 45 k-points) on 4 vCPUs (Intel Xeon), summing to 93 s.", "r²SCAN+SOC single point with band energies (12 atoms, 36 k-points, with a search for the band edges over many further k-points): 77 s on 16 vCPUs (Intel Xeon).", "Together these used 32 vCPU-minutes."]}}